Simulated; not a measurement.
{"step": "Al(CH3)3* → Al(CH3)2* + CH3*", "covered_by": "Ru*, 24 in the cell, or 22.3 a nm²", "face": "RuAl(100)", "about": "Part of a network of reactions for the thermal atomic layer deposition of RuAl on itself. The slab was cut from the crystal at rev-vdW-DF2's lattice (a = 2.993 Å), and is 8.8 Å thick, with its lowest 57% of atoms held and Al outermost. In rev-vdW-DF2 it had the lowest surface energy of 8 endings of 5 low-index faces that aren't polar, each in its smallest cell, at chemical potentials midway between those of the film's equilibria with its two neighbouring solids. In rev-vdW-DF2's tests of this slab with Cl, CO and an adatom, a finer k-mesh than the energies' moved an energy of adsorption by up to 0.02 eV (0.9%), a wider cell (where the site was the same) by 0.02 eV (0.9%), and more held layers by 0.02 eV (1.2%), where the percentages are of those energies' mean size.", "method": "Plane-wave PAW DFT in our DFT code. rev-vdW-DF2 made the structures and vibrations, from starts that learned potentials proposed, and r²SCAN+rVV10, optB88-vdW and RPBE are single points on those structures. optB88-vdW is close kin to rev-vdW-DF2, so their agreement shows little. RPBE has no dispersion, so it binds large fragments too weakly, to the slab and to each other. A star marks what is adsorbed. Energies are electronic, with no zero-point energy unless they say so. PET-MAD ran with D3 dispersion. The slab is Al48Ru36, with its lowest 48 atoms held, in a cell of 1.07 nm² by 30 Å, with a dipole correction. Its k-mesh is 2×2 shifted for structures and 3×3 for energies, which are extrapolated from a Gaussian smearing of 0.2 eV. Each energy had a search for lower electronic states. rev-vdW-DF2's also tested for a magnet, and the other methods have spin only where it found one. In a bond or a structure the slab's atoms are marked (s) and the layer's (l), and z is from the slab's highest atom under the layer alone. Atoms count as bonded within 1.22 times the sum of their covalent radii plus 0.1 Å, and hollows of different stacking aren't told apart. Wavenumbers are with the slab held still, so by the reduced mass the stretch of a bond to one of its atoms is too low, by up to about half where that atom is much the lighter. The layer is held still too, so the stretch of a heavy atom's bond to one of its light atoms can be several times too low. The layer serves as the surface. Its atoms stay near their places in the lowest arrangement found in which all touch the slab, and none of the slab's moves by over about 1.8 Å. Each energy is taken against that layer alone. Whatever the equation names is added to the whole layer. Whether such a layer would form, or last at a process's temperature, isn't tested here. Each reactant and product is at its lowest found, in a cell of its own with the whole layer.", "the_layer_alone_in_rev-vdW-DF2": {"copies_by_their_bonds": {"Ru to 4 Al and 1 Ru": 12, "Ru to 1 Al": 12}, "contacts_of_bonding_length_between_copies": {"Ru–Ru": 96}}, "search": "The learned potential PET-MAD began 18 scans and 40 guesses with the bonds half made, and refined the lowest. DFT tried 3 of its lowest paths, and a lower one may exist. Moves between sites are taken to be faster than the step.", "known_errors": ["Against 15 barriers of small molecules on Ru, Rh, Ir and NiAl, derived from measurements (three are those of functionals that match molecular beams, one of them RPBE), the mean absolute error was 0.41 eV (46% of the mean size) in rev-vdW-DF2, 0.50 (55%) in r²SCAN+rVV10, 0.35 (39%) in optB88-vdW and 0.16 (18%) in RPBE. On average rev-vdW-DF2 put the 7 from the gas 0.56 eV (77%) too low, the 5 splittings on the surface 0.29 eV (31%) too low and the 3 recombinations 0.28 eV (22%) too high. In rev-vdW-DF2, 29 differences between them of over 0.2 eV (0.87 on average) were 58% off, and 86% had the right sign. So rev-vdW-DF2 missed our pass mark (0.2 eV and 25%, with differences under 50% off and 85% right in sign). RPBE met it. Trends between faces are barely tested. No measured case had a halogen, a precursor or a large ligand, or was on Mo or a silicide.", "In all 26 whole reactions that were checked against tabulated enthalpies (of metal halides, carbonyls and RuO₄), all four methods put the way from the gaseous precursor to the film too far uphill, by a mean 1.6 to 1.9 eV a molecule (47% to 57% of the mean size). Their spread doesn't show this error, and how it's shared among the steps is unknown.", "That check is of clean faces. Among spectators only two values were checked, water's binding among O on Ru and CO's barrier to burning among O on Rh (with 0.44 of a layer, against the measured 0.5), and the mean absolute error was 0.18 eV (20% of the mean size) in rev-vdW-DF2, 0.33 (37%) in r²SCAN+rVV10, 0.18 (21%) in optB88-vdW and 0.27 (30%) in RPBE. These are too few for a pass.", "A lower arrangement may exist. A fragment that is no step's reactant has seldom had such a start.", "Of 161 random states and tops on covered faces, a search twice as long from another seed found one lower by over 0.1 eV for 29 (18%), by 1.12 eV at most, and only a higher one for 25. It found one for 1 of the 2 that had none.", "In 14 random cases with no spin in the narrower cells, VASP's r²SCAN+rVV10 gave the saddles' heights over their two ends within 0.008 eV of this program's on average (1.0% of their mean size), and 0.04 eV at worst."], "outcome": "In DFT a rough band between a minimum of the reactants and one of the products showed no saddle above both, so the top is the highest minimum on it.", "top_above_the_reactants_eV": {"covered": {"rev-vdW-DF2": 0.14, "r²SCAN+rVV10": 0.07, "optB88-vdW": 0.13, "RPBE": 0.11, "range": "0.07 eV, 62% of their mean size (0.07 eV without RPBE)"}, "clean": {"rev-vdW-DF2": 0.95, "r²SCAN+rVV10": 1.13, "optB88-vdW": 0.91, "RPBE": 0.85}}, "top_above_the_free_molecule_eV": {"covered": {"rev-vdW-DF2": -3.54, "r²SCAN+rVV10": -3.83, "optB88-vdW": -3.34, "RPBE": -1.96, "range": "1.87 eV, 59% of their mean size (0.49 eV without RPBE)", "signs": "agree"}, "clean": {"rev-vdW-DF2": -0.54, "r²SCAN+rVV10": -0.58, "optB88-vdW": -0.56, "RPBE": 0.3}}, "top_above_the_products_eV": {"covered": {"rev-vdW-DF2": 0.72, "r²SCAN+rVV10": 0.46, "optB88-vdW": 0.68, "RPBE": 0.63, "range": "0.26 eV, 42% of their mean size (0.26 eV without RPBE)"}, "clean": {"rev-vdW-DF2": 0.51, "r²SCAN+rVV10": 0.49, "optB88-vdW": 0.54, "RPBE": 0.61}}, "reaction_energy_eV": {"covered": {"rev-vdW-DF2": -0.58, "r²SCAN+rVV10": -0.39, "optB88-vdW": -0.55, "RPBE": -0.52, "range": "0.19 eV, 37% of their mean size (0.19 eV without RPBE)", "signs": "agree"}, "clean": {"rev-vdW-DF2": 0.43, "r²SCAN+rVV10": 0.63, "optB88-vdW": 0.37, "RPBE": 0.24}}, "rise_of_the_top_from_the_clean_face_eV": {"rev-vdW-DF2": -3.0, "r²SCAN+rVV10": -3.24, "optB88-vdW": -2.78, "RPBE": -2.26, "range": "0.98 eV, 35% of their mean size (0.46 eV without RPBE)", "signs": "agree"}, "rates": {"about": "By transition-state theory, at kT/h over the highest in free energy of the top and the two sides, with no tunnelling, diffusion or count of equivalent paths. Where two fragments meet, a constant is per site, and is to be multiplied by both coverages. The adsorbate's atoms vibrate harmonically on a rigid slab, with imaginary modes and those under 50 cm⁻¹ raised to that, which understates the entropy of what is loosely bound. They leave out the layer's own vibrations and the entropy of its arrangements.", "°C": [200, 300, 400], "forward": {"rev-vdW-DF2_zero_point_change_to_the_top_eV": -0.04, "rev-vdW-DF2_prefactor_over_the_top_at_300_°C_per_s": "7.3e+13", "log10_rate_constant_per_s": {"rev-vdW-DF2": [12.7, 13.0, 13.1], "r²SCAN+rVV10": [13.0, 13.1, 13.1], "optB88-vdW": [12.8, 13.1, 13.1], "RPBE": [13.0, 13.1, 13.1], "range": [0.3, 0.1, 0.0], "range_without_RPBE": [0.3, 0.1, 0.0]}}, "backward": {"rev-vdW-DF2_zero_point_change_to_the_top_eV": -0.01, "rev-vdW-DF2_prefactor_over_the_top_at_300_°C_per_s": "1.1e+14", "log10_rate_constant_per_s": {"rev-vdW-DF2": [6.3, 7.7, 8.7], "r²SCAN+rVV10": [8.6, 9.5, 10.2], "optB88-vdW": [6.8, 8.2, 9.0], "RPBE": [7.3, 8.4, 9.2], "range": [2.3, 1.8, 1.5], "range_without_RPBE": [2.3, 1.8, 1.5]}}, "from_the_gas": {"about": "Of an ideal gas that is trapped at every collision, and then either leaves or takes this step, on 15 sites a nm².", "collisions_per_site_and_s_at_10_Pa": [9500.0, 8600.0, 8000.0], "log10_chance_per_collision": {"rev-vdW-DF2": [0.0, 0.0, 0.0], "r²SCAN+rVV10": [0.0, 0.0, 0.0], "optB88-vdW": [0.0, 0.0, 0.0], "RPBE": [0.0, 0.0, 0.0], "range": [0.0, 0.0, 0.0], "range_without_RPBE": [0.0, 0.0, 0.0]}}}, "in_rev-vdW-DF2": {"apart": {"Al(CH3)3*": "Al to 5 Ru; C to 1 Ru (×3)", "Al(CH3)2*": "Al to 5 Ru; C to 1 Ru (×2)", "CH3*": "C to 2 Ru; H to 1 Ru"}, "along_the_path": {"before": {"eV_against_the_top_on_the_structures_mesh": 0.0, "parting_Al1–C10_Å": 2.44, "bonded": "Al to 5 Ru; C to 1 Ru (×3)"}, "top": {"eV_against_the_top_on_the_structures_mesh": 0.0, "parting_Al1–C10_Å": 2.44, "bonded": "Al to 5 Ru; C to 1 Ru (×3)"}, "after": {"eV_against_the_top_on_the_structures_mesh": -0.55, "parting_Al1–C10_Å": 3.51, "bonded": "Al to 5 Ru; C to 1 Ru (×2); C to 2 Ru; H to 1 Ru"}}, "at_the_top": {"bonds_to_the_slab_Å": {"Al1–Ru(l)": [2.52, 2.52, 2.54, 2.73, 2.99], "C2–Ru(l)": [2.32], "C6–Ru(l)": [2.34], "C10–Ru(l)": [2.15]}, "own_bonds_Å": {"Al1–C2": 2.11, "Al1–C6": 2.09, "Al1–C10": 2.44}, "bader_charge_e": 0.54, "bader_charges_e": {"Al1": 2.06, "C2": -0.67, "C6": -0.68, "C10": -0.34}, "work_function_eV": {"the_layer_alone": 5.1, "with_it": 4.29}, "moment_of_the_cell_μB": {"the_layer_alone": 11.41, "with_it": 0.19}, "wavenumbers_cm-1": "30i 104 105 112 136 154 181 195 248 271 276 295 378 395 436 517 556 622 667 671 698 1162 1177 1206 1307 1324 1354 1371 1374 1394 2685 2738 2802 2918 2941 2949 2977 3019 3023", "sum_of_the_atoms_moments_without_their_signs_μB": {"about": "Some moments are opposed, so a change in the cell's moment may be one of their order.", "the_layer_alone": 11.9, "with_it": 7.5}, "structure_Å": "Al1 0.00 0.00 4.60; C2 -1.75 -0.74 5.52; H3 -1.22 -1.51 6.11; H4 -2.11 0.07 6.16; H5 -2.65 -1.30 5.17; C6 1.88 -0.03 5.52; H7 1.75 -0.96 6.10; H8 1.91 0.85 6.18; H9 2.93 -0.15 5.13; C10 -0.46 2.29 5.30; H11 -0.29 1.50 6.08; H12 0.31 3.06 5.52; H13 -1.46 2.70 5.53; Ru(l) 2.09 0.28 3.21; Ru(l) -2.03 -0.54 3.22; Ru(l) 0.43 -2.15 2.98; Ru(l) 0.00 -0.03 1.61; Ru(l) -0.42 2.05 3.17"}}, "doubts": ["Some of these results are doubtful; see the notes after them."], "notes_on_the_results": {"doubts": ["Al(CH3)3* had the program's warning on its electronic state: changed order.", "In rev-vdW-DF2 1 of 4 starts of Al(CH3)3* didn't stay as they were. The lowest of those became Al(CH3)2* + CH3*, 0.21 eV below the given state, which may be short-lived.", "On PET-MAD 51 of 112 starts of Al(CH3)3* broke up, so it may split as it lands. Its state is only the lowest that stayed whole.", "Al(CH3)2* had the program's warning on its electronic state: changed order.", "In rev-vdW-DF2 2 of 5 starts of Al(CH3)2* didn't stay as they were. The lowest of those became Al(CH3)* + CH3*, 0.46 eV below the given state, which may be short-lived.", "CH3* moves distant atoms of the slab or the layer by up to 0.48 Å, so its energy may include a change of the face itself.", "The top had the program's warning on its electronic state: changed order.", "The layer itself may not last. In rev-vdW-DF2 a structure of it in which a copy rose out of contact with the slab lay 0.42 eV lower, and was set aside.", "The layer alone has a moment in r²SCAN+rVV10 that differs from rev-vdW-DF2's by over 2 μB, so that energy may include the slab's own magnetism."]}, "run_times": ["a search for a fragment's layers with the learned potential PET-MAD (109 atoms): 1,472 s on 16 vCPUs (AMD EPYC).", "anneals by molecular dynamics, and relaxations with a learned potential, and not DFT (108 atoms): 94 s on one shared H100.", "relaxations with a learned potential, and not DFT (108 atoms): 1 s on one shared H100.", "rev-vdW-DF2 relaxation of a slab in our DFT code, 3 runs (108 atoms): 149 to 585 s each on 16 vCPUs (AMD EPYC).", "rev-vdW-DF2 single point on a slab in our DFT code, with a search for lower electronic states, 3 runs (108 to 121 atoms): 185 to 3,670 s each on 32 vCPUs (AMD EPYC, Intel Xeon).", "a search for a fragment's poses with the learned potential PET-MAD (121 atoms): 1,411 s on 16 vCPUs (AMD EPYC).", "a search for a step's saddles with the learned potential PET-MAD (121 atoms): 1,216 s on 16 vCPUs (Intel Xeon).", "rev-vdW-DF2 search for a saddle and its ends in our DFT code, with the learned potential PET-MAD choosing the steps (121 atoms): 10,072 s on 16 vCPUs (AMD EPYC).", "r²SCAN+rVV10 single point on a slab in our DFT code, with a search for lower electronic states, 2 runs (108 to 121 atoms): 306 to 532 s each on 32 vCPUs (AMD EPYC, Intel Xeon).", "optB88-vdW single point on a slab in our DFT code, with a search for lower electronic states, 2 runs (108 to 121 atoms): 135 to 254 s each on 32 vCPUs (AMD EPYC).", "RPBE single point on a slab in our DFT code, with a search for lower electronic states, 2 runs (108 to 121 atoms): 244 to 267 s each on 32 vCPUs (AMD EPYC).", "rev-vdW-DF2 single point on a slab in our DFT code, with a search for lower electronic states (108 atoms): 555 s on 16 vCPUs (Intel Xeon).", "rev-vdW-DF2 force constants of an adsorbate by finite differences in our DFT code, 3 runs (121 atoms): 983 to 2,076 s each on 16 vCPUs (AMD EPYC, Intel Xeon)."]}